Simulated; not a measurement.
{"formula": "Ti2Ni2AlSb", "space_group": "I-42d", "property": "band gap under pressure", "method": {"name": "r²SCAN, from cells of slightly less and more volume with the shape and atoms relaxed, at 0 K", "program": "dft", "known_error": "In our tests of r²SCAN on nine mostly stiff crystals without moments, the gap's dE/d ln V was on average 1.0 eV from the measured one and its dE/dP 7 meV per GPa, though a soft crystal's error per GPa can be many times that."}, "notes": ["The slopes leave out spin–orbit coupling, which can change them.", "The remaining notes are on the crystal's structure and ground state.", "In an intermetallic compound, boride, carbide or silicide of a transition metal, the gap in r²SCAN can be too wide as well as too narrow."], "caution": "Some of these results are doubtful; see the notes after them.", "structure": {"cell": {"a": 5.797, "c": 11.597}, "sites": [["Ti", "8c", 0, 0, 0.2432], ["Ni", "8d", 0.2422, 0.25, 0.125], ["Al", "4a", 0, 0, 0], ["Sb", "4b", 0, 0, 0.5]], "relaxed_in": "r²SCAN", "starting_structure": "a calculated one from the Open Quantum Materials Database"}, "values": {"gap_slope_with_pressure_meV_per_GPa": 6.0, "gap_slope_with_log_volume_eV": -0.84, "least_direct_gap_slope_with_log_volume_eV": -0.92, "hydrostatic_bulk_modulus_GPa": 139}, "ground_state": {"method": "r²SCAN", "program": "dft", "energy_above_hull_meV_per_atom": 0, "band_gap_eV": 0.69, "band_gap_with_spin_orbit_eV": 0.69, "magnetic_order": "none"}, "notes_on_the_results": {"notes": ["With 2% less and more volume (steps of 0.02 in ln V), and the shape and atoms relaxed, the pressure changes by +2.90 and −2.66 GPa, which is a bulk modulus of 139 GPa. Each 1% of volume changes a by 0.33% and c by 0.35%.", "The r²SCAN gap changes by +17 meV when squeezed and by −17 meV when stretched, so dE/d ln V is −0.84 eV and dE/dP is 6.0 meV per GPa.", "The least direct gap changes by +19 meV when squeezed and by −18 meV when stretched, so its dE/d ln V is −0.92 eV and its dE/dP is 6.6 meV per GPa.", "A slope of under 1 eV in the volume is within the method's error, so even its sign is unsure."]}, "run_times": {"this_property": ["r²SCAN relaxation in a fixed cell, 5 runs (12 atoms, 200 k-points): from 7 s (1 step) to 11 s (3 steps) on 16 vCPUs (AMD EPYC), summing to 44 s.", "r²SCAN single point with band energies, 3 runs (12 atoms, 147 k-points, bands at 38 k-points): 41 to 42 s each on 4 vCPUs (Intel Xeon), summing to 2.1 min.", "Together these used 20 vCPU-minutes."]}}